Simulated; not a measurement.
{"material": "amorphous Zr₄₈Ta₂₅Si₁₆Y₁₁ oxide", "family": "amorphous high-κ oxides", "design": {"base": "Zr", "second": "Y", "second_percent": 11, "third": "Ta", "third_percent": 25, "fourth": "Si", "fourth_percent": 16, "nitrogen": 0}, "nominal_atomic_percent": {"O": 67.43, "Si": 5.21, "Ta": 8.14, "Y": 3.58, "Zr": 15.64}, "method": "One cell of this glass, which learned potentials quenched from the melt and DFT then relaxed. One cell's values scatter about the glass's. Springs kept the hot anions from pairing. So fast a quench leaves more disorder than a real glass has, and the composition may really crystallise or unmix. VASP then calculated the cells in r²SCAN+rVV10 at one k-point, without spin. A cell counts as relaxed if no force is over 0.15 eV/Å. A learned potential proposes how the ions follow a strain or a field, and directions in which it slides are pinned. That can leave one cell's modulus a fifth too high. The moduli are Voigt's averages, an upper bound. Neighbours are counted within 1.32 times the cation's usual distance to its three nearest anions, and their means are over the cations. The mean bond length averages each kind of bond's median. The formation energy is from the elements' crystals and molecules, whose runs had their own cutoff and k-meshes, with no correction. The electrons' responses are plain r²SCAN's. The spectrum is of independent electrons on a finer mesh, with the empty bands raised by HSE06's shift. Tauc's line is fitted where α is 30,000 to 200,000 per cm, and no gap is given where it ends well below the cells' lowest transitions. The index is at 633 nm, from ε∞ in a finite field, with that spectrum's dispersion.", "check_against_measurements": {"summary": "Against measurements on dense films and bulk glasses of oxides and oxynitrides, this method's mean error, and its root-mean-square error in a change, were: density 1% low and 5% (45 cases); Young's modulus 18% low and 21% (29 cases); index 1% high and 3% (34 cases); dielectric constant κ 3% low and 37% (76 cases); Tauc gap 13% low and 23% (31 cases, and 1 with no value). Over amorphous materials of all sorts, they were 1% high and 2% for 50 bond lengths, and 1% high and 13% for 53 coordination numbers. No formation energy or thermal conductivity was compared.", "properties": {"density": {"bar": "met", "least_change_taken_as_resolved": "12%"}, "Young's modulus": {"bar": "missed, with an error in a change of 21% (23% among films), against a bar of 11% and 64% for predicting no change", "least_change_taken_as_resolved": "26%"}, "refractive index": {"bar": "missed, with an error in a change of 4.1% among films, against a bar of 3.5% and 19% for predicting no change", "least_change_taken_as_resolved": "7%"}, "dielectric constant κ": {"bar": "missed, with an error in a change of 37% (45% among films), against a bar of 15% and 90% for predicting no change", "least_change_taken_as_resolved": "57%"}, "Tauc gap": {"bar": "missed, with an error in a change of 23%, against a bar of 9% and 39% for predicting no change", "least_change_taken_as_resolved": "26%"}, "mean bond length": {"bar": "missed, with an error in a change of 2.7% among films, against a bar of 2% and 22% for predicting no change", "least_change_taken_as_resolved": "4%"}, "mean coordination number": {"bar": "missed, with an error in a change of 13% (15% among films), against a bar of 10% and 69% for predicting no change", "least_change_taken_as_resolved": "17%"}}}, "known_limit": "In the comparison with measurements, five of nine films with much La or Zr had a calculated κ of 1.6 to 1.8 times the measured one, though two of LaLuO₃ had a third too little. So a rise in κ that comes from adding either may not be real.", "atoms_in_the_cell": {"O": 69, "Si": 5, "Ta": 9, "Y": 3, "Zr": 16}, "density_g_per_cm3": 5.838, "youngs_modulus_gpa": 113.293, "mean_coordination": 6.061, "mean_bond_length_angstrom": 2.071, "formation_energy_ev_per_atom": -3.367, "static_dielectric_constant": 20.361, "refractive_index": 2.07, "tauc_gap_ev": 4.958, "bulk_modulus_gpa": 93.18, "shear_modulus_gpa": 43.663, "electronic_dielectric_constant": 4.139, "hse06_gap_between_levels_at_gamma_ev": 4.412, "failures": [], "structure_from_the_learned_potential": {"cubic_cell_side_angstrom": 10.98, "positions_angstrom": {"O": [[10.572, 9.741, 10.162], [2.268, 2.099, 2.792], [6.792, 6.363, 3.016], [1.184, 10.798, 1.021], [5.64, 7.129, 0.735], [10.502, 7.156, 9.84], [9.83, 4.39, 0.653], [3.793, 7.983, 2.52], [4.705, 1.439, 1.135], [3.686, 6.648, 9.715], [0.255, 4.042, 3.167], [9.626, 8.46, 1.132], [3.572, 10.913, 3.168], [5.503, 0.678, 6.761], [4.283, 4.697, 6.852], [7.517, 9.264, 6.033], [5.153, 9.225, 4.871], [2.513, 5.289, 8.327], [3.204, 4.882, 4.079], [1.616, 10.313, 4.887], [4.394, 9.443, 0.161], [7.486, 9.322, 10.767], [0.72, 6.805, 7.497], [9.989, 10.495, 6.59], [5.496, 3.468, 3.18], [8.786, 8.707, 8.223], [2.215, 7.579, 5.239], [3.617, 3.977, 10.251], [6.165, 2.882, 8.415], [8.212, 4.322, 4.022], [9.879, 8.075, 5.897], [8.615, 2.862, 7.322], [7.589, 0.263, 8.362], [1.619, 7.201, 0.327], [8.261, 6.721, 10.709], [5.603, 9.294, 7.998], [4.05, 7.097, 7.23], [7.674, 0.186, 1.934], [10.181, 1.229, 8.647], [6.889, 1.528, 10.702], [4.781, 6.645, 4.856], [6.056, 9.247, 2.059], [1.808, 8.521, 8.921], [7.038, 6.359, 6.44], [2.067, 0.229, 9.187], [10.18, 0.566, 2.693], [1.174, 2.53, 10.559], [1.31, 9.09, 2.839], [6.476, 3.435, 5.827], [0.395, 4.977, 9.44], [1.56, 4.811, 5.846], [5.896, 1.184, 3.862], [3.572, 2.365, 4.977], [0.422, 1.855, 5.039], [0.417, 3.239, 7.453], [8.329, 1.399, 4.978], [8.228, 8.535, 3.483], [9.18, 5.511, 8.03], [5.665, 5.505, 8.846], [8.505, 2.591, 2.386], [3.885, 5.333, 1.548], [3.563, 2.354, 8.3], [5.985, 4.054, 0.151], [8.192, 4.004, 9.599], [9.999, 5.206, 5.546], [3.073, 9.708, 6.955], [9.482, 1.311, 0.204], [9.331, 6.211, 2.586], [5.114, 0.297, 9.397]], "Si": [[6.067, 10.873, 8.05], [9.009, 9.182, 6.675], [4.152, 5.782, 8.228], [8.984, 1.129, 1.752], [4.791, 8.416, 1.353]], "Ta": [[9.121, 8.572, 10.064], [9.465, 5.373, 10.059], [9.568, 4.374, 2.533], [1.543, 6.743, 9.472], [10.906, 5.127, 7.091], [4.805, 5.45, 10.935], [4.209, 1.7, 2.958], [7.207, 2.703, 4.217], [3.136, 5.951, 5.653]], "Y": [[7.031, 10.249, 4.044], [8.547, 6.658, 4.723], [1.01, 8.948, 6.62]], "Zr": [[5.023, 5.455, 3.158], [10.006, 1.61, 6.565], [6.178, 10.752, 0.44], [5.757, 7.998, 6.354], [4.712, 2.506, 6.655], [3.192, 9.109, 4.18], [7.744, 7.697, 1.785], [8.351, 1.914, 9.31], [7.279, 4.537, 7.616], [1.913, 3.339, 9.009], [0.619, 8.796, 1.047], [0.465, 0.697, 10.285], [3.412, 9.828, 8.814], [1.681, 3.276, 4.431], [5.06, 2.477, 10.078], [1.121, 0.238, 3.146]]}}, "structure_relaxed_by_dft": {"cubic_cell_side_angstrom": 10.937, "positions_angstrom": {"O": [[10.602, 9.636, 10.116], [2.261, 2.173, 2.748], [6.677, 6.428, 3.127], [1.215, 10.763, 1.033], [5.586, 7.054, 0.786], [10.458, 7.075, 9.834], [9.853, 4.309, 0.639], [3.821, 7.875, 2.601], [4.67, 1.411, 1.101], [3.62, 6.54, 9.735], [0.258, 4.112, 3.187], [9.564, 8.459, 1.134], [3.512, 10.908, 3.216], [5.518, 0.669, 6.713], [4.414, 4.679, 6.898], [7.494, 9.232, 6.009], [5.224, 9.265, 4.799], [2.521, 5.337, 8.105], [3.218, 4.878, 4.261], [1.587, 10.303, 4.96], [4.344, 9.36, 0.152], [7.439, 9.283, 10.681], [0.605, 6.752, 7.477], [9.944, 10.455, 6.537], [5.397, 3.52, 3.18], [8.798, 8.669, 8.196], [2.105, 7.541, 5.277], [3.614, 3.978, 10.092], [6.11, 2.884, 8.366], [8.104, 4.363, 3.901], [9.843, 8.034, 5.858], [8.618, 2.895, 7.31], [7.628, 0.287, 8.284], [1.617, 7.26, 0.297], [8.219, 6.682, 10.698], [5.646, 9.262, 7.992], [4.095, 7.101, 7.326], [7.662, 0.169, 1.889], [10.206, 1.215, 8.583], [6.88, 1.499, 10.626], [4.587, 6.779, 4.935], [6.013, 9.219, 2.04], [1.863, 8.423, 8.742], [6.972, 6.354, 6.395], [2.092, 0.076, 9.018], [10.162, 0.521, 2.684], [1.276, 2.442, 10.445], [1.379, 9.077, 2.907], [6.481, 3.426, 5.786], [0.404, 4.916, 9.369], [1.415, 4.861, 5.782], [5.878, 1.201, 3.788], [3.534, 2.333, 4.957], [0.434, 1.832, 4.963], [0.436, 3.209, 7.36], [8.295, 1.443, 4.941], [8.226, 8.53, 3.457], [9.079, 5.524, 8.049], [5.718, 5.528, 8.917], [8.501, 2.566, 2.347], [3.783, 5.242, 1.573], [3.517, 2.279, 8.203], [5.925, 3.957, 0.209], [8.138, 3.959, 9.602], [9.791, 5.108, 5.547], [3.231, 9.526, 6.732], [9.502, 1.264, 0.177], [9.229, 6.2, 2.504], [5.111, 0.282, 9.338]], "Si": [[6.103, 10.845, 8.01], [8.974, 9.139, 6.648], [4.212, 5.745, 8.267], [8.989, 1.096, 1.723], [4.739, 8.368, 1.381]], "Ta": [[9.09, 8.518, 10.052], [9.414, 5.325, 10.04], [9.528, 4.357, 2.505], [1.514, 6.712, 9.407], [10.758, 5.07, 7.062], [4.77, 5.376, 0.018], [4.181, 1.748, 2.924], [7.138, 2.736, 4.139], [3.011, 5.975, 5.846]], "Y": [[7.067, 10.261, 4.028], [8.469, 6.648, 4.687], [0.948, 8.936, 6.605]], "Zr": [[4.856, 5.606, 3.218], [9.943, 1.605, 6.484], [6.145, 10.69, 0.44], [5.718, 8.01, 6.303], [4.707, 2.493, 6.604], [3.211, 9.111, 4.318], [7.688, 7.659, 1.794], [8.383, 1.904, 9.299], [7.21, 4.532, 7.577], [1.92, 3.323, 8.9], [0.623, 8.785, 1.138], [0.54, 0.614, 10.18], [3.494, 9.677, 8.651], [1.677, 3.31, 4.419], [5.038, 2.424, 10.023], [1.163, 0.275, 3.19]]}}, "run_times": ["melt and quench on the learned potential PET-MAD-S 1.6 (with VASP's single points, to correct its pressure), 6 runs (98 to 104 atoms): 3,625 to 7,490 s each on 4 vCPUs (AMD EPYC, Intel Xeon).", "r²SCAN+rVV10 relaxation in VASP, 6 runs (98 to 104 atoms): 635 to 1,349 s each on 16 vCPUs (AMD EPYC, Intel Xeon).", "r²SCAN response to a field in VASP, 4 runs (98 to 104 atoms): 2,151 to 4,198 s each on 16 vCPUs (AMD EPYC).", "r²SCAN+rVV10 force constants in VASP, 4 runs (98 to 104 atoms): 710 to 919 s each on 16 vCPUs (AMD EPYC).", "r²SCAN+rVV10 elastic constants in VASP, 6 runs (98 to 104 atoms): 783 to 1,534 s each on 16 vCPUs (AMD EPYC, Intel Xeon).", "HSE06 levels in VASP, 4 runs (98 to 104 atoms): 182 to 401 s each on 16 vCPUs (AMD EPYC, Intel Xeon).", "r²SCAN optical spectrum in VASP, 4 runs (98 to 104 atoms): 781 to 982 s each on 16 vCPUs (AMD EPYC).", "r²SCAN response to a field in VASP (again, by damped steps, as the Born charges had missed their sum rule) (104 atoms): 2,603 s on 16 vCPUs (AMD EPYC)."]}